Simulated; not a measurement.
{"formula": "MgZrIrIn", "space_group": "F-43m", "property": "point defect", "of": {"defect": "B on In's site"}, "method": {"name": "HSE06 supercell at one k-point, with the atoms held where r²SCAN left them after a search in PBEsol, and corrected for its size", "program": "VASP 6.6.1, with our DFT code for the band gap and the permittivities, and pydefect 0.10.1 for the correction"}, "notes": ["An electron that might trap itself beside it wasn't sought. Only the nearest neighbours are listed, so longer bonds may be left out.", "The remaining notes are on the crystal's structure and ground state.", "In an intermetallic compound, boride, carbide or silicide of a transition metal, the gap in r²SCAN can be too wide as well as too narrow."], "structure": {"cell": {"a": 6.596}, "sites": [["Mg", "4a", 0, 0, 0], ["Zr", "4c", 0.25, 0.25, 0.25], ["Ir", "4b", 0.5, 0.5, 0.5], ["In", "4d", 0.75, 0.75, 0.75]], "relaxed_in": "r²SCAN", "starting_structure": "a calculated one from the Open Quantum Materials Database"}, "values": {"host_band_gap_eV": 1.1, "stable_charges": [0, -1], "transition_levels": [{"charges": "0/-1", "above_valence_band_eV": 0.95, "below_conduction_band_eV": 0.16}]}, "ground_state": {"method": "r²SCAN", "program": "our DFT code", "energy_above_hull_meV_per_atom": 28, "magnetic_order": "none"}, "notes_on_the_results": {"notes": ["Charges from +2 to −2 were calculated, in a supercell of 52 atoms whose images lie 10.4 Å apart. There, at one mean-value k-point, away from Γ, VASP relaxed 16 defect structures with PBEsol, and then, with r²SCAN, the best at each charge that the defect held. A relaxation stops, often at its first step in the second functional, once it is predicted to gain under 4 meV more in the first or 8 meV in the second, and that gain is counted. One that runs out of steps may have up to 50 meV left. The size correction (after Kumagai and Oba) uses a static permittivity of 36.", "VASP then ran HSE06 on three of the defect's structures and on the perfect cell, with the atoms held. Those are the states that were stable in r²SCAN or might become so, and the hybrid hasn't tested any other charge. The valence-band top is the perfect cell's highest level, moved by r²SCAN's step from its k-point to the true top, and the gap of 1.1 eV is HSE06's by our DFT code. These values leave out spin–orbit coupling, which narrows the ground state's gap by 0.02 eV.", "As the Fermi level rises through the gap, the defect's charge goes from 0 to −1. (0/−1) lies 0.95 eV above the valence-band top and 0.16 eV below the conduction-band bottom. No positive state was found to be stable in the gap.", "Counting from the valence-band top, the study from r²SCAN's energies, in the same gap, has (0/−1) at 0.92 eV.", "At a charge of 0, it has 2 Ir at 2.07 Å, 4 Mg at 2.33 to 2.63 Å and 2 Zr at 2.47 to 3.44 Å, where In had 4 Mg at 2.86 Å, 4 Ir at 2.86 Å and 6 Zr at 3.30 Å (of which 4 Zr are now 3.50 to 4.50 Å away and 2 Ir are now 3.51 to 3.59 Å away), and lies 1.0 Å off the site, and 2 Mg atoms have moved 1.0 to 1.1 Å towards the defect's site. At a charge of −1, with one unpaired electron and 57% of the atoms' spin on one Zr and one B, it has 2 Ir at 2.14 Å, 4 Mg at 2.29 to 2.49 Å and 1 Zr at 2.42 Å, where In had 4 Mg at 2.86 Å, 4 Ir at 2.86 Å and 6 Zr at 3.30 Å (of which 5 Zr are now 3.54 to 4.55 Å away and 2 Ir are now 3.56 to 3.60 Å away), and lies 1.1 Å off the site, and 2 Mg atoms have moved 1.2 Å towards the defect's site."], "on_the_method": {"known_error": "This sort of defect wasn't checked systematically, but donors' levels deeper than 0.1 eV were 0.3 eV from measured ones on average, and anion vacancies' 0.5 eV."}}, "run_times": {"this_property": ["Our DFT code, r²SCAN single point (4 atoms, 5×5×5 k-mesh): 4 s on 4 vCPUs (AMD EPYC).", "Our DFT code, HSE06 single point with band energies (4 atoms, 6×6×6 k-mesh, bands at 2 k-points): 23 s on 16 vCPUs (AMD EPYC).", "Our DFT code, r²SCAN single point with band energies (4 atoms, 7×7×7 k-mesh, bands at 4 k-points): 3 s on 4 vCPUs (AMD EPYC).", "Our DFT code, r²SCAN DFPT Γ-point phonons, permittivity and Born charges with their ground state (4 atoms, 6×6×6 k-mesh, further k-points of its own for the field's response): 15 s on 4 vCPUs (AMD EPYC).", "pydefect, finite-size charge corrections, 17 runs: 2 to 3 s each on 4 vCPUs (AMD EPYC), summing to 41 s.", "Its runs, timed or not, include those on the perfect crystal, and the semilocal search for the defect's structures."]}}